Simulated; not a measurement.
{"formula": "CaLa2SnO6", "space_group": "R-3", "property": "band gap under pressure", "method": {"name": "r²SCAN, from cells of slightly less and more volume with the shape and atoms relaxed, at 0 K", "program": "dft", "known_error": "In our tests of r²SCAN on nine mostly stiff crystals without moments, the gap's dE/d ln V was on average 1.0 eV from the measured one and its dE/dP 7 meV per GPa, though a soft crystal's error per GPa can be many times that."}, "notes": ["The slopes leave out spin–orbit coupling, which can change them.", "The remaining notes are on the crystal's structure and ground state.", "The gap in r²SCAN is typically 20 to 30% too narrow, by our tests."], "caution": "Some of these results are doubtful; see the notes after them.", "values": {"gap_slope_with_pressure_meV_per_GPa": 62.4, "gap_slope_with_log_volume_eV": -6.82, "least_direct_gap_slope_with_log_volume_eV": null, "hydrostatic_bulk_modulus_GPa": 109}, "structure": {"cell": {"a": 5.954, "c": 14.149}, "sites": [["Ca", "3a", 0, 0, 0], ["La", "6c", 0, 0, 0.2634], ["Sn", "3b", 0, 0, 0.5], ["O", "18f", 0.0324, 0.4108, 0.2522]], "relaxed_in": "r²SCAN", "starting_structure": "a calculated one from the Materials Project"}, "ground_state": {"method": "r²SCAN", "program": "dft", "energy_above_hull_meV_per_atom": 32, "band_gap_eV": 4.81, "band_gap_with_spin_orbit_eV": 4.81, "magnetic_order": "none"}, "notes_on_the_results": {"notes": ["With 2% less and more volume (steps of 0.02 in ln V), and the shape and atoms relaxed, the pressure changes by +2.31 and −2.06 GPa, which is a bulk modulus of 109 GPa. Each 1% of volume changes a by 0.26% and c by 0.48%.", "The r²SCAN gap changes by +130 meV when squeezed and by −143 meV when stretched, so dE/d ln V is −6.82 eV and dE/dP is 62.4 meV per GPa.", "The least direct gap changes by +31 meV when squeezed and by −87 meV when stretched. Those make no single slope. The squeezed side alone gives a dE/d ln V of −1.57 eV and the stretched side −4.33, and neither counts as a result.", "The remaining notes are on the crystal's structure and ground state.", "The crystal lies 32 meV per atom above another structure of this formula, one from our own calculations in space group P2_1/c."]}, "run_times": {"this_property": ["r²SCAN relaxation in a fixed cell, 5 runs (10 atoms, 7×7×7 k-mesh): from 7 s (1 step) to 14 s (5 steps) on 16 vCPUs (AMD EPYC), summing to 52 s.", "r²SCAN single point with band energies, 3 runs (10 atoms, 4×4×4 k-mesh, bands at 44 k-points): 10 to 11 s each on 4 vCPUs (AMD EPYC), summing to 32 s.", "Together these used 16 vCPU-minutes."]}}